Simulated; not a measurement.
{"formula": "CsYZnSe3", "space_group": "Cmcm", "property": "relaxed structure and ground state", "method": {"name": "r²SCANh", "program": "dft", "in_general": "The crystal is relaxed with density functional theory in a plane-wave PAW code, using r²SCANh, a hybrid of r²SCAN with a tenth of exact exchange, with spin. DFT starts from a learned potential's guess (PET-MAD or PET-OMat) where that lies near the starting structure, and from the starting structure too where the guess goes far. A few collinear magnetic orders are tried wherever a moment survives, and the relaxation keeps the starting symmetry unless such an order lowers it. All this is at 0 K, for perfectly ordered crystals, without zero-point energy, spin–orbit coupling, a Hubbard U or long-range dispersion forces. Here r²SCAN relaxes each crystal first and searches its magnetic orders. r²SCANh then relaxes it again on a coarser k-mesh, and its energy is corrected to the usual mesh by the change that r²SCAN shows between the two. That leaves an error of about 2 meV per atom in an insulator, and up to 20 in a metal. Where both functionals give a crystal no moments and a gap of over 0.15 eV, and r²SCAN shows that the coarser mesh displaces its structure, that is corrected in the same way."}, "values": {"volume_Å3_per_atom": 30.51, "density_g_per_cm3": 4.75, "formation_energy_eV_per_atom": -1.713, "band_gap_eV": 3.22, "least_direct_gap_eV": 3.23, "magnetic_order": "none"}, "structure": {"cell": {"a": 4.156, "b": 16.047, "c": 10.979}, "sites": [["Cs", "4c", 0, 0.2582, 0.25], ["Y", "4a", 0, 0, 0], ["Zn", "4c", 0, 0.5389, 0.25], ["Se", "4c", 0, 0.9462, 0.25], ["Se", "8f", 0, 0.3837, 0.56]], "relaxed_in": "r²SCANh", "starting_structure": "a measured one from the Crystallography Open Database", "before_relaxation": {"space_group": "Cmcm", "cell": {"a": 4.141, "b": 15.814, "c": 10.928}, "sites": [["Cs", "4c", 0, 0.259, 0.25], ["Y", "4a", 0, 0, 0], ["Zn", "4c", 0, 0.5406, 0.25], ["Se", "4c", 0, 0.9456, 0.25], ["Se", "8f", 0, 0.3813, 0.5578]]}}, "measured": ["Measured at 153 K: a = 4.141 Å, b = 15.814 Å and c = 10.928 Å (Mitchell et al., Inorganic Chemistry, 2002; COD 4317677). The relaxed volume is 2.3% larger. In the measured cell, the relaxed fractional coordinates put every atom within 0.05 Å of its measured place."], "notes_on_the_results": {"notes": ["Relaxed CsYZnSe₃: space group Cmcm, 12 atoms in the primitive cell, 30.51 Å³ per atom, 4.75 g/cm³", "Neighbours: Cs has 8 Se (2 at 3.66, 4 at 3.72 and 2 at 3.95 Å). Y has 6 Se (4 at 2.87 and 2 at 2.88 Å) [YSe₆ octahedron]. Zn has 4 Se (2 at 2.43 and 2 at 2.56 Å) [ZnSe₄ tetrahedron, angles 107 to 118°]. Se1 has 2 Zn at 2.56 Å (109° apart), 2 Y at 2.88 Å and 2 Cs at 3.66 Å. Se2 has 1 Zn at 2.43 Å, 2 Y at 2.87 Å and 3 Cs (2 at 3.72 and 1 at 3.95 Å). The shortest Y–Zn distance is 3.50 Å.", "Formation energy: −1.713 eV per atom, from bcc Cs (space group Im-3m), hcp Y (space group P6_3/mmc, ferromagnetic in the lowest state that our search found in r²SCANh, unlike the real metal; the moments lower it by about 75 meV per atom), hcp Zn (space group P6_3/mmc) and trigonal Se (space group P3_121).", "Magnetism: no moments.", "r²SCAN had relaxed the crystal to 30.54 Å³ per atom.", "Band gap (r²SCANh): 3.22 eV, indirect, from Γ to the zone-boundary point k = (0, 1, 0). The least direct gap is 3.23 eV, at Γ. On this structure r²SCAN's gap is 2.65 eV, and direct. Here k is in the reciprocal axes of the conventional cell."]}, "run_times": {"this_calculation": ["r²SCAN single point, 4 runs (12 atoms): from 10 s (20 k-points) to 20 s (120 k-points) on 4 vCPUs, summing to 56 s.", "r²SCAN relaxation (12 atoms, 48 k-points, 4 steps): 10 s on 4 vCPUs (AMD EPYC).", "r²SCANh relaxation (12 atoms, 20 k-points, 4 steps): 48 s on 16 vCPUs (Intel Xeon).", "r²SCAN single point with band energies (12 atoms, 48 k-points, bands at 49 k-points): 9 s on 16 vCPUs (Intel Xeon).", "r²SCAN single point with band energies (12 atoms, 48 k-points, bands at 8 k-points): 30 s on 4 vCPUs (Intel Xeon).", "r²SCANh single point with band energies (12 atoms, 48 k-points, bands at 1 k-point): 45 s on 16 vCPUs (Intel Xeon).", "Together these used 34 vCPU-minutes."]}}